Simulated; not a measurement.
{"material": "amorphous Al₀.₈Ca₀.₂O₁.₄ on 4H-SiC", "family": "amorphous insulators on GaN and silicon carbide", "design": {"channel": "4H-SiC", "host": "Al", "guest": "Ca", "share": 0.2, "nitrogen": 0}, "what": "one cell of amorphous Al₀.₈Ca₀.₂O₁.₄", "formula": "Al40Ca10O70", "method": "Quenched from the melt with the learned potential PET-MAD, which also gave the vibrations, and relaxed with its cell in r²SCAN (our DFT code). The gap with vibrations is from one snapshot, so its difference from the gap at rest is noisy. A gap is at Γ. It passes over one filled level for every 20 anions, and up to as many empty ones that are spread over fewer than ten atoms. Our DFT code is version 0.2.0, and VASP is version 6.6.1, in our patched build r10. PET-MAD gives forces in two ways, as the gradient of its energy and by a quicker direct prediction, which needn't agree with it. This cell was quenched with the gradient, and the glasses in the method's own check against measurements with the direct forces. The optical permittivity is from r²SCAN in VASP.", "check_against_measurements": {"summary": "Barriers for holes were compared with 18 photoemission values from three groups, mostly of simple oxides on GaN. A change of insulator within one group's values was 0.63 eV off, against 1.03 eV for predicting no change, but among the metal oxides alone it was hardly better than predicting no change. Barriers for electrons failed the same check (1.6 eV off, no better than no change), and oxynitrides, the interface's own dipole and the other properties are unchecked.", "properties": {"barrier for holes": {"bar": "missed, with an error in a change of 0.63 eV, where 0.5 was allowed and predicting no change gives 1.03", "least_change_taken_as_resolved": "0.65 eV"}}, "failed": {"barrier for electrons": "an error in a change of 1.63 eV, against a bar of 0.50 and 1.60 for predicting no change"}}, "known_limit": "Against 12 measured cases on GaN and SiC, ten of this method's conduction edges were within about 0.8 eV, as often high as low. MgO's was about 3 eV too low, and that of an oxide of Al and Ti 1.5 eV too high. So a change in the barrier for electrons between insulators was no better than predicting none.", "caveats": ["By our own rule, a cell is partly crystallised if its cations' strongest Bragg peak is over half a perfect crystal's. Glassy ones have 0.15 to 0.4 of it, and some lie between.", "The hybrid's gaps of these glasses can miss those of real films by about 2 eV either way. Silica's is 9.9 eV against a measured 8.9 (Afanas'ev and Stesmans, 2000), and MgO's barriers on GaN are 2.3 eV for holes and 0.1 for electrons, against a measured 1.2 and 2.8 (Supardan and colleagues, 2019)."], "quench_ps": 14.1, "partly_crystallised": false, "density_g_cm3": 2.841, "optical_permittivity_zz": 2.685, "gap_ev": {"r2scan": 4.075, "hse06": 5.124, "dielectric_dependent_pbe0": 7.059, "dielectric_dependent_pbe0_with_vibrations": 6.739}, "cations": {"Al": {"anions_around": 4.15, "median_bond_angstrom": 1.779}, "Ca": {"anions_around": 6.0, "median_bond_angstrom": 2.448}}, "largest_force_left_ev_angstrom": 0.023, "structure_from_learned_potential": {"lattice_angstrom": [[11.486, 0.0, 0.0], [0.0, 11.486, 0.0], [0.0, 0.0, 11.486]], "sites_fractional": [["O", 0.5085, 0.8004, 0.5062], ["O", 0.1279, 0.4338, 0.595], ["Ca", 0.1373, 0.097, 0.5963], ["O", 0.4699, 0.2376, 0.6494], ["O", 0.2438, 0.8068, 0.9587], ["Al", 0.9312, 0.932, 0.4288], ["Al", 0.5257, 0.2748, 0.9638], ["O", 0.2682, 0.3468, 0.8136], ["O", 0.3705, 0.3179, 0.0103], ["Ca", 0.9975, 0.6618, 0.3318], ["O", 0.2315, 0.893, 0.7114], ["O", 0.8008, 0.0222, 0.3899], ["Al", 0.8363, 0.7261, 0.6179], ["O", 0.0675, 0.2446, 0.7393], ["Al", 0.1825, 0.1124, 0.1109], ["O", 0.1924, 0.9635, 0.1583], ["Al", 0.6644, 0.5265, 0.5616], ["O", 0.6147, 0.2182, 0.8414], ["O", 0.0555, 0.5483, 0.0974], ["Al", 0.97, 0.6651, 0.0622], ["Al", 0.76, 0.0189, 0.2397], ["Ca", 0.0861, 0.8641, 0.8593], ["Al", 0.5699, 0.9266, 0.0836], ["Al", 0.7648, 0.5178, 0.784], ["Al", 0.7447, 0.1334, 0.5087], ["O", 0.238, 0.4392, 0.1626], ["O", 0.8335, 0.6396, 0.1388], ["O", 0.8129, 0.1377, 0.1539], ["Al", 0.328, 0.6943, 0.9004], ["O", 0.3896, 0.21, 0.4211], ["Ca", 0.6726, 0.8982, 0.4843], ["O", 0.6927, 0.6768, 0.5913], ["O", 0.2664, 0.6983, 0.1652], ["Al", 0.7345, 0.7512, 0.1964], ["O", 0.4352, 0.1407, 0.9228], ["Al", 0.1715, 0.9373, 0.3235], ["Ca", 0.054, 0.3748, 0.1987], ["O", 0.1046, 0.6988, 0.73], ["O", 0.4679, 0.6751, 0.9523], ["O", 0.3197, 0.8756, 0.3396], ["Al", 0.5951, 0.295, 0.7075], ["Al", 0.4642, 0.141, 0.5334], ["Al", 0.2549, 0.195, 0.3545], ["Al", 0.9389, 0.1394, 0.07], ["O", 0.6415, 0.7185, 0.313], ["Al", 0.0495, 0.1487, 0.8536], ["O", 0.0275, 0.7732, 0.144], ["O", 0.27, 0.5582, 0.9552], ["O", 0.847, 0.8362, 0.7249], ["O", 0.9903, 0.0263, 0.7884], ["Al", 0.5529, 0.0647, 0.8548], ["O", 0.6478, 0.7907, 0.0809], ["Al", 0.3474, 0.4335, 0.9111], ["Al", 0.2816, 0.8439, 0.1049], ["Al", 0.2548, 0.7078, 0.3681], ["O", 0.2868, 0.1905, 0.1972], ["O", 0.6324, 0.9785, 0.9512], ["O", 0.5416, 0.5372, 0.4797], ["O", 0.4287, 0.8775, 0.1039], ["O", 0.9923, 0.9791, 0.5578], ["Al", 0.7394, 0.2756, 0.1654], ["Al", 0.8397, 0.3586, 0.3918], ["O", 0.0097, 0.967, 0.3009], ["Al", 0.3741, 0.8721, 0.4798], ["O", 0.7249, 0.2887, 0.3169], ["O", 0.6722, 0.6335, 0.841], ["O", 0.1874, 0.07, 0.4028], ["O", 0.6447, 0.4516, 0.6977], ["O", 0.2739, 0.1139, 0.7436], ["O", 0.955, 0.702, 0.9167], ["Al", 0.1367, 0.3795, 0.7329], ["O", 0.0472, 0.4651, 0.8333], ["O", 0.8411, 0.3854, 0.1396], ["O", 0.4526, 0.3662, 0.2513], ["Al", 0.2069, 0.5719, 0.1005], ["Al", 0.0031, 0.6125, 0.7968], ["O", 0.6114, 0.2625, 0.0878], ["O", 0.6287, 0.5376, 0.0738], ["Al", 0.7755, 0.5062, 0.0755], ["O", 0.8769, 0.2414, 0.4919], ["O", 0.6135, 0.0114, 0.2066], ["O", 0.8234, 0.8798, 0.205], ["O", 0.5024, 0.4332, 0.8911], ["Ca", 0.3766, 0.4489, 0.4011], ["Al", 0.3428, 0.3337, 0.1595], ["Al", 0.3004, 0.1949, 0.8678], ["O", 0.6999, 0.2451, 0.6108], ["Al", 0.8231, 0.3306, 0.6071], ["Al", 0.5311, 0.6752, 0.4145], ["Al", 0.5711, 0.5673, 0.9372], ["Al", 0.3497, 0.9878, 0.711], ["O", 0.9467, 0.2319, 0.9424], ["O", 0.8735, 0.7895, 0.4757], ["O", 0.2841, 0.7517, 0.5249], ["Ca", 0.7609, 0.8139, 0.9102], ["Al", 0.9273, 0.3713, 0.8748], ["O", 0.8258, 0.4788, 0.9295], ["O", 0.4006, 0.6472, 0.3414], ["Al", 0.8959, 0.9746, 0.6769], ["O", 0.3831, 0.0053, 0.5585], ["O", 0.8771, 0.6019, 0.7067], ["O", 0.9703, 0.4401, 0.3681], ["O", 0.9689, 0.9939, 0.0359], ["O", 0.8499, 0.3761, 0.7456], ["Al", 0.1106, 0.4415, 0.4459], ["Ca", 0.5317, 0.7436, 0.7122], ["O", 0.7857, 0.4489, 0.5089], ["O", 0.7674, 0.0246, 0.6164], ["O", 0.4908, 0.957, 0.7619], ["Al", 0.9762, 0.9098, 0.1637], ["O", 0.5962, 0.0967, 0.4648], ["O", 0.1726, 0.5705, 0.3882], ["Al", 0.2338, 0.7463, 0.6671], ["Ca", 0.4821, 0.6812, 0.1572], ["Ca", 0.5351, 0.1917, 0.2854], ["O", 0.1831, 0.3263, 0.3772], ["O", 0.177, 0.1397, 0.9535], ["O", 0.0559, 0.1861, 0.1527], ["O", 0.1231, 0.7947, 0.3645], ["O", 0.3488, 0.6857, 0.7502]]}, "structure_after_r2scan": {"lattice_angstrom": [[11.749, -0.072, 0.029], [-0.072, 11.193, 0.024], [0.029, 0.024, 11.558]], "sites_fractional": [["O", 0.508, 0.7988, 0.5001], ["O", 0.1398, 0.4353, 0.5961], ["Ca", 0.1401, 0.0952, 0.5983], ["O", 0.4719, 0.2459, 0.6405], ["O", 0.2501, 0.8154, 0.9591], ["Al", 0.9293, 0.9395, 0.4307], ["Al", 0.5228, 0.2795, 0.9674], ["O", 0.2679, 0.3496, 0.82], ["O", 0.3787, 0.3292, 0.0183], ["Ca", 0.9986, 0.6631, 0.3407], ["O", 0.2276, 0.8966, 0.704], ["O", 0.7995, 0.0229, 0.3899], ["Al", 0.8384, 0.7288, 0.6198], ["O", 0.0739, 0.2432, 0.7395], ["Al", 0.1806, 0.1145, 0.1099], ["O", 0.1937, 0.964, 0.1598], ["Al", 0.6644, 0.5303, 0.5611], ["O", 0.6051, 0.2189, 0.8436], ["O", 0.0564, 0.5453, 0.0891], ["Al", 0.9691, 0.6632, 0.0625], ["Al", 0.7583, 0.0192, 0.242], ["Ca", 0.0911, 0.8647, 0.8579], ["Al", 0.5701, 0.9268, 0.0864], ["Al", 0.7675, 0.519, 0.7826], ["Al", 0.7396, 0.1264, 0.5139], ["O", 0.2327, 0.4388, 0.1614], ["O", 0.8301, 0.6389, 0.1309], ["O", 0.8142, 0.1363, 0.1528], ["Al", 0.333, 0.7024, 0.8994], ["O", 0.3914, 0.2081, 0.418], ["Ca", 0.6776, 0.8809, 0.4732], ["O", 0.6958, 0.6837, 0.591], ["O", 0.2641, 0.6997, 0.166], ["Al", 0.7319, 0.7461, 0.1942], ["O", 0.4279, 0.1428, 0.927], ["Al", 0.1707, 0.9353, 0.3227], ["Ca", 0.0534, 0.3765, 0.2016], ["O", 0.1085, 0.6964, 0.7295], ["O", 0.4711, 0.6799, 0.9468], ["O", 0.3189, 0.8735, 0.337], ["Al", 0.5926, 0.2952, 0.7092], ["Al", 0.4669, 0.1413, 0.5303], ["Al", 0.258, 0.1912, 0.3549], ["Al", 0.9384, 0.1384, 0.0697], ["O", 0.6401, 0.7129, 0.3121], ["Al", 0.0497, 0.149, 0.8545], ["O", 0.0215, 0.7671, 0.155], ["O", 0.274, 0.5639, 0.9564], ["O", 0.8551, 0.8341, 0.7307], ["O", 0.9888, 0.0249, 0.7903], ["Al", 0.5432, 0.0651, 0.8599], ["O", 0.6466, 0.7897, 0.082], ["Al", 0.351, 0.4383, 0.9124], ["Al", 0.2856, 0.8476, 0.1064], ["Al", 0.2553, 0.7051, 0.3635], ["O", 0.2831, 0.1918, 0.1976], ["O", 0.6258, 0.9797, 0.9521], ["O", 0.5411, 0.5356, 0.4846], ["O", 0.4311, 0.8768, 0.1072], ["O", 0.9879, 0.9895, 0.5584], ["Al", 0.7398, 0.275, 0.1619], ["Al", 0.8385, 0.3563, 0.3943], ["O", 0.009, 0.966, 0.3029], ["Al", 0.3755, 0.8695, 0.4752], ["O", 0.7269, 0.2922, 0.3124], ["O", 0.6765, 0.638, 0.8385], ["O", 0.1888, 0.0658, 0.4061], ["O", 0.6509, 0.4517, 0.6967], ["O", 0.2791, 0.118, 0.7392], ["O", 0.9609, 0.7049, 0.9175], ["Al", 0.1406, 0.3823, 0.735], ["O", 0.0466, 0.4655, 0.8313], ["O", 0.8413, 0.3846, 0.1315], ["O", 0.4476, 0.3738, 0.2551], ["Al", 0.2039, 0.5733, 0.0972], ["Al", 0.0027, 0.6151, 0.7959], ["O", 0.6115, 0.2632, 0.0883], ["O", 0.6293, 0.5346, 0.0658], ["Al", 0.773, 0.5046, 0.0677], ["O", 0.8656, 0.2374, 0.4954], ["O", 0.6155, 0.0115, 0.2091], ["O", 0.8201, 0.8771, 0.209], ["O", 0.5018, 0.4367, 0.8843], ["Ca", 0.3754, 0.4422, 0.4138], ["Al", 0.3407, 0.339, 0.1637], ["Al", 0.2977, 0.1933, 0.8662], ["O", 0.6982, 0.2346, 0.6225], ["Al", 0.814, 0.3289, 0.6097], ["Al", 0.5264, 0.6707, 0.41], ["Al", 0.5733, 0.5717, 0.9316], ["Al", 0.3487, 0.9881, 0.7069], ["O", 0.9481, 0.2307, 0.9412], ["O", 0.8774, 0.7902, 0.4778], ["O", 0.2868, 0.7467, 0.5232], ["Ca", 0.7641, 0.8208, 0.9127], ["Al", 0.9274, 0.3719, 0.8727], ["O", 0.8271, 0.481, 0.9248], ["O", 0.3993, 0.6415, 0.339], ["Al", 0.8955, 0.976, 0.6779], ["O", 0.3867, 0.0032, 0.557], ["O", 0.8799, 0.6015, 0.7049], ["O", 0.9716, 0.4343, 0.3748], ["O", 0.9649, 0.9883, 0.0392], ["O", 0.8512, 0.3725, 0.745], ["Al", 0.1127, 0.4378, 0.4488], ["Ca", 0.5326, 0.7522, 0.7121], ["O", 0.7806, 0.4485, 0.5078], ["O", 0.765, 0.0093, 0.6139], ["O", 0.4831, 0.9571, 0.7649], ["Al", 0.9699, 0.9065, 0.169], ["O", 0.5964, 0.0973, 0.4634], ["O", 0.1717, 0.5667, 0.3843], ["Al", 0.2349, 0.7449, 0.6643], ["Ca", 0.4797, 0.6751, 0.1545], ["Ca", 0.5385, 0.1995, 0.2861], ["O", 0.1853, 0.3216, 0.3821], ["O", 0.1761, 0.1369, 0.9515], ["O", 0.0553, 0.186, 0.1486], ["O", 0.1264, 0.7924, 0.3684], ["O", 0.3501, 0.6934, 0.7495]]}, "run_times": ["r²SCAN and HSE06 on the channel's crystal in our DFT code (8 atoms): 8 s on 16 vCPUs (Intel Xeon).", "melt and quench of the insulator on the channel with PET-MAD, 10 runs (288 atoms): 1,172 to 2,865 s each on 16 vCPUs (AMD EPYC).", "r²SCAN relaxation of the stack in our DFT code, 10 runs (384 atoms): 182 to 597 s each on 16 vCPUs (Intel Xeon).", "melt, quench and vibrations of the glass with PET-MAD, on its energy's gradient, 6 runs (120 atoms): 3,834 to 4,713 s each on 4 vCPUs (AMD EPYC, Intel Xeon).", "r²SCAN relaxation of the glass in our DFT code, 6 runs (120 atoms): 92 to 249 s each on 16 vCPUs (AMD EPYC, Intel Xeon).", "levels of the glass in our DFT code, once with HSE06 and twice with dielectric-dependent PBE0, 6 runs (120 atoms): 157 to 395 s each on 16 vCPUs (AMD EPYC, Intel Xeon)."]}